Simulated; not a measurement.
{"formula": "Cr5B3", "space_group": "I4/mcm", "property": "a calculation that gave no result", "of": {"calculation": "a search for hops in a learned potential", "settings": {"ion": "Cr", "by": "interstitial"}}, "method": {"name": "a search for hops in a learned potential, for the crystal as relaxed in r²SCAN", "program": "UPET 0.3.1, and the DFT code"}, "notes": ["The remaining notes are on the crystal's structure and ground state.", "r²SCAN puts the magnetic metals Cr, Fe and Co too low in energy beside many of their compounds, so one that has been made can seem unstable, most of all where that element is among its competing phases."], "structure": {"cell": {"a": 5.41, "c": 9.862}, "sites": [["Cr", "4c", 0, 0, 0], ["Cr", "16l", 0.1714, 0.6714, 0.1459], ["B", "4a", 0, 0, 0.25], ["B", "8h", 0.3819, 0.8819, 0]], "relaxed_in": "r²SCAN", "starting_structure": "a calculated one from the Materials Project"}, "ground_state": {"method": "r²SCAN", "program": "dft", "energy_above_hull_meV_per_atom": 39, "magnetic_order": "none"}, "notes_on_the_results": {"notes": ["No barrier is given for interstitial Cr, since the search in the learned potential failed to reach the saddle of a hop that may decide the barrier, and a second search, in PET-OMat, gave no sound path either. So DFT had no sound path to calculate. The search ran in the learned potential PET-MAD, in a supercell of 64 atoms that repeats every 7.7 Å, with the crystal's lattice held. The interstitial and its saddles were then relaxed again in a cell of 256 atoms (14.6 Å), whose energies are given. The interstitial can rest in several forms. The lowest turned up only along one of the paths, and is at (0.00, 0.00, 0.18), with 1 B at 1.77 Å and 5 Cr at 2.04 to 2.20 Å (1 atom of B has moved 1.0 Å). Form A, which is 0.21 eV higher, is at (0.10, 0.40, 0.18), with 3 B at 1.96 to 2.28 Å and 4 Cr at 2.03 to 2.14 Å. Form B, which is 0.22 eV higher, is at (0.20, 0.03, 0.27), with 1 B at 1.84 Å and 3 Cr at 2.02 to 2.08 Å. Form C, which is 0.32 eV higher, is at (0.46, 0.04, 0.25), with 4 Cr at 1.93 to 2.19 Å and 6 B at 2.42 to 2.79 Å. Energies are counted from the interstitial's lowest form. The interstitial's lowest hops are one from form A to form C, of 1.36 Å along ⟨221⟩, with its saddle at 0.43 eV; one from form B to form B, of 1.54 Å in the ab plane, at 0.57 eV; one from form B to form B, in which 2 atoms move together, by 1.64 and 1.52 Å, at 0.58 eV; one from form B to form B, of 2.17 Å in the ab plane, at 0.58 eV; one from form B to form C, of 1.46 Å, at 0.66 eV. Of 40 candidate hops, 25 were followed to a saddle. As the potential relaxes them, without DFT, the hops that it followed to a saddle cross the crystal in the ab plane at 0.58 eV, which is at best an upper limit. That figure doesn't count as a value. As the potential relaxes it, a form of the interstitial has equivalent places 0.6 Å apart, which the search counts as one. No saddle was sought for the step between them, so if the path needs that step, the barrier may be higher. Halfway along, and roughly relaxed by the potential in the smaller cell, one hop whose saddle wasn't reached lies at 0.45 eV. The search broke down there, so that is no result. Its band had its highest image at 12.50 eV when given up, which is no result either. The search was then repeated with PET-OMat as the potential. As the potential relaxes them, without DFT, the hops that it followed to a saddle cross the crystal in the ab plane at 1.91 eV, which fails a check and may be far off. That figure doesn't count as a value. Halfway along, and roughly relaxed by the potential in the smaller cell, one hop whose saddle wasn't reached lies at 1.85 eV. The search broke down there, so that is no result. Its band had its highest image at 46.38 eV when given up, which is no result either. Every barrier, place, length and energy here, but the perfect crystal's, comes from structures that the learned potential relaxed and DFT didn't. Fixed settings of the search for hops, unless a run says otherwise: BFGS relaxes the defect's forms to 0.015 eV/Å or for 150 steps, whichever comes first. Each hop is first relaxed halfway along, in up to 5 of the roomiest ways past the atoms in between. Only hops that may bear on a barrier, and a few more, get a band, by one of those ways. Another way gets one only if its middle lies below that band's top, so a lower way can be missed. A band starts with 5 to 9 images between its ends, and has springs of 1 eV/Å² and the improved tangent. FIRE moves it to 0.3 eV/Å or for 25 steps, and then, with its top image climbing and looser limits for the others, to 0.04 eV/Å or for 80 steps. A band that passes a resting place is split there. A top image that hasn't settled is then moved on its own, by BFGS. A hop is given up if its ends relax to other places, if over 0.12 eV/Å is left on its top image, or if an atom jumps over 2.2 Å between images. In a larger cell BFGS relaxes each form and saddle to 0.01 eV/Å or for 110 steps, with a saddle kept from moving along its band. Any band still running 120 minutes into the search is stopped, and so is any relaxation at 180 minutes. Within one search, any second potential only recalculates the energies, with no atom moved, and its figures aren't given here."]}, "run_times": {"this_calculation": ["The learned potential PET-MAD, relaxations and nudged elastic bands for an interstitial's hops, then single points of the smaller cell in PET-OMat (65 atoms, at least 25 paths, minima and saddles relaxed again with 257 atoms): 2.1 h on 16 vCPUs (AMD EPYC).", "The learned potential PET-OMat, relaxations and nudged elastic bands for an interstitial's hops, then single points of the smaller cell in PET-MAD (65 atoms, at least 21 paths, minima and saddles relaxed again with 257 atoms): 55 min on 16 vCPUs (AMD EPYC).", "Together these used 48 vCPU-hours."]}}